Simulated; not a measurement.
{"formula": "ZnMn2GaO6", "space_group": "P1", "property": "band gap", "method": {"name": "HSE06, without phonons or spin–orbit coupling", "program": "dft", "known_error": "In our tests on 44 magnetic insulators of 3d metals, HSE06 missed the measured gap, mostly an edge of absorption, by 0.7 eV on average, and was usually too wide."}, "notes": ["The least direct gap is taken within one spin.", "HSE06's band edges were sought on its k-mesh, at points where the ground state's bands lie at or near their edges, and where its own levels pointed to a narrower gap. So a place that symmetry doesn't fix is usually taken from those bands, and is only rough.", "HSE06 can hold up moments and open a false gap in a compound that is really a metal, as many with one d electron or a mixed valence are.", "Coordinates of k are in the reciprocal axes of the conventional cell.", "The remaining notes are on the crystal's structure and ground state.", "r²SCAN+U can choose the wrong magnetic order, or give one to a crystal that really has none."], "values": {"band_gap_eV": 1.25, "gap_type": "indirect", "valence_top_at": "zone-boundary point k = (0, 0.5, −0.5)", "conduction_bottom_at": "zone-boundary point k = (0, 0.5, 0)", "least_direct_gap_eV": 1.64, "least_direct_gap_at": "near k = (0.04, −0.38, 0.14)", "sizes_of_the_largest_moments_within_atomic_spheres_μB": {"Mn": 3.32}}, "structure": {"cell": {"a": 4.926, "b": 5.023, "c": 5.25, "alpha": 116.25, "beta": 89.98, "gamma": 118.61}, "sites": [["Zn", "1a", 0, 0, 0], ["Mn", "1a", 0.2701, 0.5363, 0.8354], ["Mn", "1a", 0.7782, 0.5542, 0.3584], ["Ga", "1a", 0.4775, 0.9546, 0.4499], ["O", "1a", 0.0602, 0.7175, 0.1374], ["O", "1a", 0.1692, 0.7248, 0.6263], ["O", "1a", 0.4066, 0.4644, 0.1389], ["O", "1a", 0.5422, 0.4151, 0.6179], ["O", "1a", 0.6732, 0.0879, 0.1572], ["O", "1a", 0.8593, 0.0189, 0.6206]], "relaxed_in": "r²SCAN+U (U = 1.7 eV on Mn)", "starting_structure": "a calculated one from the Alexandria database"}, "ground_state": {"method": "r²SCAN+U", "program": "dft", "energy_above_hull_meV_per_atom": 56, "band_gap_eV": 0.1, "magnetic_order": "ferromagnetic"}, "notes_on_the_results": {"notes": ["Both edges belong to the majority spin.", "The remaining notes are on the crystal's structure and ground state.", "The gap depends on the magnetic order: on the k-points of the final runs in r²SCAN+U, an order with opposed spins at +9.2 meV per Mn has a gap about 0.5 eV wider than the given order's."]}, "run_times": {"this_property": ["HSE06 single point with band energies, 3 runs (10 atoms, 80 k-points, spin-polarised): from 38 s (bands at 4 k-points) to 68 s (bands at 15 k-points) on 16 vCPUs (AMD EPYC), summing to 2.6 min."]}}